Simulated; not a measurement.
{"formula": "Y2Pa2Se7", "space_group": "Imm2", "property": "magnetic ground state among collinear orders", "method": {"name": "r²SCAN", "program": "dft", "known_error": "On compounds of Ce, Yb and the actinides in our tests, it told rightly whether a magnet has a net moment or is an antiferromagnet in 29 of 41, and gave moments to 30 of 43 that have no magnetic order. Its competing phases and elements may have used any of our builds. Put on one zero, their energies agreed within 0.13 meV per atom in nine of ten, but about one magnetic run in fifty ended in another state."}, "notes": ["The moments are spins alone, and a site's is that within a sphere whose radius is about 0.4 of its atom's shortest bond.", "A label such as Se3 counts that element's sites, in the structure's order.", "The values with spin–orbit coupling rest on a further run, with no atom moved and the spins started along c. All the others leave it out.", "Few compounds of Pa have been made, so a missing competing phase is likelier than usual.", "A partly filled 5f shell has several states in r²SCAN, and a calculation can end in one that is up to 0.1 eV per atom above the lowest, with another gap and another ranking of the magnetic orders.", "The moments on protactinium are the spins alone, without the orbital moment, which opposes the spin and is usually as large or larger. The real moments on protactinium, and their order, may be quite different, or they may vanish.", "r²SCAN puts the filled 5f levels of protactinium too high and the empty ones too low, so the real gap may be much wider than r²SCAN's.", "The ground state's band edges weren't searched for again with spin–orbit coupling, so its gap with that may be too wide. The ground state's two gaps alone don't show whether spin–orbit coupling has inverted the bands."], "caution": "Some of these results are doubtful; see the notes after them.", "values": {"magnetic_order": "antiferromagnetic", "kind_of_order_is_decided_in_this_method": true, "net_moment_μB_per_formula_unit": 0.0, "site_moments_μB": {"Pa": [0.87, -0.87], "Se3": [0.04, -0.04], "Se4": [0.03, -0.03]}, "with_spin_orbit": {"sizes_of_spin_moments_μB": {"Pa": 0.78}}, "without_it_on_the_same_k_points": {"sizes_of_spin_moments_μB": {"Pa": 0.87}}, "list_of_orders": [{"order": "the ground state's order (spins opposed in none of the Pa–Pa pairs at 4.05 Å, none at 4.97 Å and all at 7.05 Å)", "energy_meV_per_magnetic_atom": -5.8}, {"order": "spins opposed in none of the Pa–Pa pairs at 4.05 Å, half at 4.97 Å and all at 7.05 Å", "energy_meV_per_magnetic_atom": -4.0}, {"order": "spins opposed in none of the Pa–Pa pairs at 4.05 Å, all at 4.97 Å and all at 7.05 Å", "energy_meV_per_magnetic_atom": -3.8}, {"order": "spins opposed in none of the Pa–Pa pairs at 4.05 Å, half at 4.97 Å and none at 7.05 Å", "energy_meV_per_magnetic_atom": -1.3}, {"order": "parallel spins", "energy_meV_per_magnetic_atom": 0}]}, "structure": {"cell": {"a": 4.052, "b": 14.731, "c": 9.052}, "sites": [["Y", "2a", 0, 0, 0], ["Y", "2b", 0, 0.5, 0.0371], ["Pa", "4d", 0, 0.2394, 0.2352], ["Se", "2a", 0, 0, 0.3129], ["Se", "4d", 0, 0.1107, 0.7221], ["Se", "4d", 0, 0.317, 0.937], ["Se", "4d", 0, 0.3597, 0.5432]], "relaxed_in": "r²SCAN", "starting_structure": "a calculated one from the Alexandria database"}, "ground_state": {"method": "r²SCAN", "program": "dft", "energy_above_hull_meV_per_atom": 37}, "notes_on_the_results": {"notes": ["By their coarse meshes of k-points, the list's energies can be several meV off.", "Spins are parallel out to 4.97 Å, and opposed in all of the Pa–Pa pairs at 7.05 Å and in none at 7.58 Å. The spins form alternating (010) layers, 7.4 Å apart. The pairs that Se bridges at over 140° are Pa–Se–Pa at 7.05 Å (157°), all opposed.", "This is the lowest state found from ten collinear starts. The list's distances and energies, per Pa, are from rougher runs with fewer k-points, on the structure relaxed from parallel spins. With the full k-points, and relaxed only where that promised a gain, this state lies 5.9 meV per Pa below parallel spins. Relaxing this order promised next to no gain, so its structure is the one to which the parallel start relaxed. The list leaves out further states, from +0.3 up."]}}